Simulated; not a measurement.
{"formula": "Ba2NiPt3Sn4", "space_group": "P-4m2", "property": "optical response and colour of a metal", "method": {"name": "r²SCAN", "program": "dft", "known_error": "In our tests on 21 metals, its reflectance near 633 nm missed the measured one by 4 percentage points in the median, but by 19 to 28 in copper, TiN and AuAl₂, and in an earlier test by 38 in VN."}, "notes": ["The spectrum is that of independent particles, without local fields or spin–orbit coupling. The free electrons' damping isn't calculated, but taken as 0.1 eV. The transitions between bands are smeared by 0.1 eV, and their lifetimes, which would smooth peaks and dips, are left out.", "A reflectance is a flat surface's at normal incidence, and the colour is that of its mirror reflection in daylight. They and ε are means over polarisations. The film is free-standing and has that mean ε, and the sunlight is AM1.5G. The sphere is far smaller than the wavelength, and a value for a range is a mean over photon energy.", "The lowest plasmon is taken as the first energy at which ε₁ rises through zero with an ε₂ under 2, or under 5 if that zero is sharp. The strongest peak of energy loss can lie far higher. Over 8 eV ε₁ often grazes zero, so the plasmon can be many eV wide, and another zero could have counted. Its energy hasn't been tested against measurement."], "structure": {"cell": {"a": 4.729, "c": 10.661}, "sites": [["Ba", "2g", 0, 0.5, 0.2444], ["Ni", "1a", 0, 0, 0], ["Pt", "1b", 0.5, 0.5, 0], ["Pt", "2g", 0, 0.5, 0.6274], ["Sn", "1c", 0.5, 0.5, 0.5], ["Sn", "1d", 0, 0, 0.5], ["Sn", "2g", 0, 0.5, 0.8852]], "relaxed_in": "r²SCAN", "starting_structure": "a calculated one from the Alexandria database"}, "values": {"unscreened_plasma_energy_of_free_electrons_eV": 4.03, "least_unscreened_plasma_energy_over_polarisations_eV": 2.79, "polarisation_of_plasmon_and_onset": "across c", "lowest_plasmon_eV": 11.66, "interband_onset_eV": null, "reflectance_percent": {"450 nm": 45, "550 nm": 55, "633 nm": 62, "650 nm": 63}, "permittivity_at_633_nm": {"ε1": -7.9, "ε2": 13}, "interband_ε2": {"0.5 eV": 54, "0.75 eV": 59, "1 eV": 32, "1.25 eV": 24, "1.5 eV": 21, "2 eV": 12, "3 eV": 6.1, "5 eV": 8.8}, "plasmonic_quality_−ε1/ε2_at_633_nm": 0.59, "colour_CIELAB": {"L*": 80, "a*": -1, "b*": 11, "C*": 11}, "sunlight_absorbed_by_an_opaque_piece_percent": 40, "daylight_through_a_10_nm_film_percent": 36, "width_of_hyperbolic_range_eV": 0.0, "absorption_of_a_small_sphere_in_water_um2_per_um3": {"400 to 700 nm": 28, "700 to 1350 nm": 5.9}, "mean_interband_ε2_from_800_to_2500_nm": 37}, "ground_state": {"method": "r²SCAN", "program": "dft", "energy_above_hull_meV_per_atom": 32, "magnetic_order": "none"}, "notes_on_the_results": {"notes": ["The free electrons' plasma energy is 4.03 eV (4.5 across c and 2.8 along c). The plasmon is given for light polarised across c, where the crystal conducts best. That polarisation's ε₁ first rises through zero at 3.68 eV, but with an ε₂ of 5.7 that is too damped to count as a plasmon. The lowest zero that is sharp, or has little loss, is the plasmon at 11.66 eV.", "Up to 8 eV, the mean ε₂ of the transitions between bands has a local peak of 8.9 at 5.0 eV. For light polarised across c, the ε₂ of the transitions between bands is already over 1 at 0.3 eV, the lowest energy that is looked at, so no onset is given. A clear window, in which it stays under 1 just above the plasmon, is looked for only where the plasmon lies under 5 eV.", "At 633 nm, depending on the polarisation, it reflects 61% across c and 64% along c, a contrast of 3 points.", "The absorption of a small sphere of it in water has no strong, clear peak between 0.5 and 5 eV. The sphere's plasmon needs ε₁ near −3.5 and a small ε₂.", "From 2.85 eV to 3.67 eV, ε₁ is negative for one polarisation and positive for another, and that is the widest of several such stretches. But to count as hyperbolic it has to be larger in size than ε₂ in both, and no such range is 0.05 eV wide. Within that stretch it comes nearest at 2.95 eV, where ε is −1.8 + 6.9i across c and 1.3 + 4.6i along c."]}, "run_times": {"this_property": ["r²SCAN single point with independent-particle optics (10 atoms, 256 k-points, 128-point k-mesh for the optics, 175 bands, k·p interpolation between the k-points): 2.4 min on 4 vCPUs (Intel Xeon)."]}}